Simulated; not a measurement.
{"material": "amorphous GeS₂", "nominal_atomic_percent": {"Ge": 33.33, "S": 66.67}, "how_its_cells_were_made": "A learned potential (a NEP) cooled 6 melts of about 99 atoms (starting temperature 1200 K) at 0.7 K/ps, under 0.3 GPa, and another, PET-MAD, annealed them. VASP, in r²SCAN+rVV10 without spin, then relaxed each glass's atoms and volume at 0 K. The melts were cooled under a load, which was chosen to bring six trial glasses near their measured densities. So fast a quench leaves more disorder than a real glass has, and the composition may really crystallise or unmix.", "cell": "Number 6 of 6. One cell's values scatter about the glass's.", "atoms_in_the_cell": {"Ge": 33, "S": 66}, "structure": {"method": "A learned potential's quench, last relaxed in r²SCAN+rVV10 by our DFT code.", "cubic_cell_side_angstrom": 14.094, "positions_angstrom": {"Ge": [[0.13, 13.3, 12.01], [13.85, 8.63, 6.2], [2.29, 9.31, 0.4], [2.41, 4.45, 1.39], [5.07, 3.76, 13.57], [7.08, 4.06, 10.76], [10.49, 0.59, 6.71], [8.13, 4.15, 1.96], [5.92, 4.48, 7.66], [13.86, 2.25, 10.48], [9.03, 9.63, 7.94], [2.43, 10.73, 5.6], [7.51, 11.45, 1.45], [11.5, 6.98, 3.57], [13.9, 9.92, 13.06], [11.44, 7.77, 0.25], [2.35, 1.84, 13.11], [12.8, 4.72, 1.06], [1.06, 1.85, 7.2], [6.0, 9.21, 9.44], [5.24, 3.74, 3.33], [5.01, 9.36, 1.6], [8.28, 6.67, 9.05], [7.82, 12.22, 9.96], [11.56, 11.41, 6.52], [6.36, 12.47, 12.81], [7.84, 1.5, 8.64], [11.76, 1.72, 13.21], [2.87, 8.91, 7.71], [9.25, 0.82, 1.47], [8.56, 8.39, 2.26], [3.4, 2.96, 5.95], [10.99, 13.72, 4.12]], "S": [[3.48, 5.3, 13.71], [1.2, 13.64, 4.77], [6.9, 4.76, 12.85], [3.51, 5.13, 3.2], [13.81, 3.16, 8.47], [1.17, 3.3, 11.88], [9.92, 2.15, 8.14], [7.41, 1.88, 10.78], [5.78, 11.25, 10.38], [0.59, 5.61, 1.88], [3.05, 12.7, 4.76], [4.28, 9.75, 13.6], [8.75, 2.19, 3.08], [3.97, 9.11, 5.76], [0.27, 0.16, 10.01], [7.3, 6.12, 7.14], [7.4, 13.46, 8.14], [7.34, 13.68, 1.17], [12.75, 6.81, 5.42], [11.81, 2.71, 11.22], [11.41, 13.1, 7.98], [1.16, 7.47, 7.52], [9.26, 7.43, 0.37], [7.01, 4.79, 3.99], [5.23, 4.69, 9.75], [10.95, 13.57, 1.92], [9.17, 10.53, 2.58], [12.43, 8.4, 2.15], [12.27, 11.92, 4.48], [8.36, 13.23, 11.79], [6.85, 9.59, 7.43], [4.47, 1.97, 12.4], [9.45, 10.74, 9.8], [5.58, 11.24, 2.6], [4.58, 1.89, 4.39], [11.36, 4.88, 2.78], [9.37, 7.38, 4.1], [11.85, 1.43, 5.13], [12.17, 5.87, 13.36], [0.46, 13.82, 6.67], [2.13, 11.0, 7.8], [4.2, 5.0, 6.37], [0.65, 9.82, 4.55], [11.73, 9.49, 12.95], [10.08, 7.7, 8.3], [1.25, 3.13, 5.38], [9.64, 10.44, 6.0], [12.27, 13.63, 13.02], [7.41, 10.48, 13.6], [4.02, 8.17, 9.44], [2.3, 2.25, 1.23], [9.07, 13.71, 5.26], [1.98, 13.74, 13.18], [0.14, 11.21, 11.27], [6.55, 2.43, 7.07], [7.22, 7.83, 10.66], [5.93, 2.85, 1.36], [1.08, 8.1, 13.04], [3.21, 1.74, 7.8], [6.42, 7.72, 2.17], [12.8, 9.96, 7.66], [13.03, 2.52, 0.77], [9.04, 4.9, 10.13], [0.72, 10.89, 0.76], [3.04, 8.59, 2.36], [9.58, 1.87, 13.61]]}}, "density": {"method": "The volume that VASP's r²SCAN+rVV10 gave after the learned potential's quench.", "known_error": "It was about 4% under the measured density in 32 chalcogenide glasses and films.", "g_per_cm3": 2.68}, "thermal_conductivity": {"method": "Calculated by the harmonic theory of Allen and Feldman, in r²SCAN+rVV10 without spin, by our plane-wave PAW DFT code. That relaxed the cell's atoms again at its volume, to 0.003 eV/Å, and found its force constants by perturbation theory, at 300 eV and Γ. They were interpolated to 4×4×4 wavevectors, with the long-ranged forces of the Born charges. A mode's diffusivity sums its couplings to the others by the heat flux, and we gave that sum's delta function a Gaussian's standard deviation of 0.63 meV, which is four spacings of the lower half of the modes. The modes have Bose–Einstein statistics, and the structure is frozen at every temperature. Anharmonicity, the long free paths of sound waves, any electrons' heat and a film's interfaces are left out.", "known_error": "It usually reads low, and it failed its check on changes. For about 35 chalcogenide glasses and films at room temperature, it gave a median of about 0.75 of the measured value, and 0.6 to 1.15 for eight in ten. Most bulk selenides read about 0.7, as did Ge₂Sb₂Te₅, the best-measured film, while one laboratory's films and two Te-rich glasses mostly read high. It followed the changes among bulk Ge–Ga–Se glasses, but among like tellurides it did worse than assuming none. Other temperatures are unchecked, and many such glasses soften or crystallise below 600 K.", "at_300_k_w_per_m_k": 0.225, "along_x_y_and_z_at_300_k_w_per_m_k": [0.259, 0.223, 0.193], "by_temperature_w_per_m_k": {"100 K": 0.169, "150 K": 0.195, "200 K": 0.21, "250 K": 0.219, "300 K": 0.225, "400 K": 0.231, "500 K": 0.235, "600 K": 0.237}}, "dielectric_response": {"method": "Perturbation theory in r²SCAN+rVV10 by our DFT code, on one shifted k-point, with the ions' part from the harmonic modes at Γ. One soft mode can dominate that part in a cell.", "known_error": "These weren't checked against measurements, and defect levels in a quenched cell's gap can inflate them. In 99 chalcogenide cells the electronic constant was a median 6% above that of a method in VASP, and the static one 9%.", "electronic_dielectric_constant": 4.37, "static_dielectric_constant": 7.18, "mean_born_charges_e": {"Ge": 2.53, "S": -1.26}}, "run_times": ["r²SCAN+rVV10 relaxation, perturbation theory with a field and Allen–Feldman sums in our DFT code (99 atoms): 602 s on 16 vCPUs (AMD EPYC)."]}